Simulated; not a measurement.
{"formula": "TiMnSi2", "space_group": "Pbam", "property": "surface energy and work function", "of": {"face": "(1 0 0)", "termination": "Ti3Si2, with 2 Si at 0.38 Å beneath it as cut"}, "method": {"name": "r²SCAN on a slab", "program": "dft", "known_error": "In our r²SCAN tests on four faces of Fe and Ni, work functions were 0.25 to 1.0 eV too low, and Fe's mean surface energy matched measurement; other magnets' are untested."}, "notes": ["The slab was started in the crystal's magnetic order, and no other was tried at the face.", "The surface stress is rough: in our test on one face of a metal, it went from 0.8 to 1.9 N/m with the mesh and the thickness.", "The moments are sizes, for each element's outermost atoms, however deep those lie. Each is within a sphere whose radius is about 0.4 of its atom's shortest bond, so a change in that bond at the face changes the value by that alone.", "The cut breaks 21.8 Ti–Si (2.59 to 2.73 Å), 16.4 Ti–Mn (2.87 to 2.93 Å), 5.5 Mn–Si (2.36 Å) and 5.5 Ti–Ti (3.16 Å) bonds per nm², for the two new faces together.", "The slab is bare and stoichiometric. A learned potential (PET-OMat) chose its cut and starting positions, from which r²SCAN relaxed it. A reconstruction may have been missed, and no other thickness was tried.", "The remaining notes are on the crystal's structure and ground state.", "r²SCAN can give a metal moments that are too large, or that the real one lacks, and can choose the wrong order."], "structure": {"cell": {"a": 8.632, "b": 9.464, "c": 7.739}, "sites": [["Ti", "4g", 0.1683, 0.1802, 0], ["Ti", "8i", 0.1712, 0.4538, 0.2407], ["Mn", "4e", 0, 0, 0.2433], ["Mn", "8i", 0.0847, 0.7481, 0.2469], ["Si", "4g", 0.0385, 0.6198, 0], ["Si", "4g", 0.1292, 0.8972, 0], ["Si", "4h", 0.0411, 0.6232, 0.5], ["Si", "4h", 0.1223, 0.902, 0.5], ["Si", "8i", 0.1677, 0.1824, 0.3475]], "relaxed_in": "r²SCAN", "starting_structure": "a calculated one from the Materials Project", "slab": {"atoms": 96, "thickness_A": 17.3, "surface_cell": {"a": 7.74, "b": 9.46, "gamma": 90.0}}}, "values": {"surface_energy_J_per_m2": 2.01, "work_function_eV": 3.97, "tensile_surface_stress_averaged_over_directions_N_per_m": 0.6, "outer_atoms_move_out_from_slab_middle_A": {"Ti": -0.18, "Si": 0.07}, "moment_within_spheres_of_topmost_atoms_μB": {"Mn": 3.09}, "their_moment_within_spheres_in_the_crystal_μB": {"Mn": 1.72}}, "ground_state": {"method": "r²SCAN", "program": "dft", "energy_above_hull_meV_per_atom": 0, "magnetic_order": "antiferromagnetic"}, "run_times": {"this_property": ["The learned potential PET-OMat, first guess at the structure, which DFT may not use (48 atoms): 16 s on 4 vCPUs (AMD EPYC).", "The learned potential PET-OMat, screening and relaxations of candidate slabs, 4 runs: from 65 s (at most 96 atoms, 1 face) to 4.8 min (at most 160 atoms, 6 faces) on 16 vCPUs (AMD EPYC), summing to 12 min.", "r²SCAN relaxation in a fixed cell, 4 runs (96 atoms, spin-polarised, cell with vacuum): from 7.0 min (15 k-points, 8 steps) to 12 min (25 k-points, 7 steps) on 16 vCPUs (AMD EPYC), summing to 38 min.", "r²SCAN single point, 7 runs (spin-polarised): from 2.5 min (48 atoms, 7×7×7 k-mesh) to 13 min (96 atoms, 49 k-points, cell with vacuum) on 16 vCPUs (AMD EPYC), summing to 48 min.", "Together these used 26 vCPU-hours.", "These runs were for 4 cuts of its faces together."]}}